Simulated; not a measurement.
{"formula": "BaYNiSe3", "space_group": "Cmcm", "property": "electric field gradients and quadrupole couplings", "method": {"name": "r²SCAN+rVV10", "program": "our DFT code", "known_error": "In our tests on 74 crystals, none a known magnet or with a U, 83 quadrupole couplings lay typically 10% from the measured ones, but small ones can be far off, and in four salts with nearly degenerate d orbitals Fe's Mössbauer splittings were mostly 1.6 to 3 times too large."}, "notes": ["The gradients are for atoms at rest. Vzz is the tensor's principal value of largest size. A coupling is the size of eQVzz/h, for the isotope's tabulated quadrupole moment Q (Stone, IAEA, INDC(NDS)-0833, 2021). A site's number counts its element's sites in the structure's order.", "The gradient at Ni is less sure than the known error says. In our repeats of gradients over 0.3 × 10²¹ V/m² that passed our other checks, our DFT code's and VASP's sizes differed by over a quarter at 17 of 48 sites of Ni and 12 of 44 of Ir, against 4% of all others.", "The remaining notes are on the crystal's structure and ground state.", "Without a U, r²SCAN+rVV10 can turn an insulating sulfide or selenide with moments into a metal, as r²SCAN did GaV₄S₈ in our tests, though most such metals had no gap in HSE06 either.", "r²SCAN+rVV10 can give a metal moments that are too large, or that the real one lacks, and can choose the wrong order."], "caution": "Some of these results are doubtful; see the notes after them.", "values": {"sites": {"Ba": {"Vzz_1e21_V_per_m2": 2.55, "asymmetry": 0.42, "Vzz_axis": "along c", "isotope": "137Ba", "quadrupole_coupling_size_MHz": 14.5, "highest_NQR_line_MHz": 7.48}, "Y": {"Vzz_1e21_V_per_m2": -1.53, "asymmetry": 0.99}, "Ni": {"Vzz_1e21_V_per_m2": 12.7, "asymmetry": 0.2, "isotope": "61Ni", "quadrupole_coupling_size_MHz": 49.9, "highest_NQR_line_MHz": 25.1}, "Se1": {"Vzz_1e21_V_per_m2": 9.61, "asymmetry": 0.8}, "Se2": {"Vzz_1e21_V_per_m2": 10.4, "asymmetry": 0.07}}}, "structure": {"cell": {"a": 4.133, "b": 13.879, "c": 10.553}, "sites": [["Ba", "4c", 0, 0.2547, 0.25], ["Y", "4a", 0, 0, 0], ["Ni", "4c", 0, 0.5296, 0.25], ["Se", "4c", 0, 0.9333, 0.25], ["Se", "8f", 0, 0.3656, 0.5647]], "relaxed_in": "r²SCAN+rVV10", "starting_structure": "a calculated one from the Alexandria database"}, "ground_state": {"method": "r²SCAN+rVV10", "program": "our DFT code", "energy_above_hull_meV_per_atom": 50, "magnetic_order": "antiferromagnetic", "kind_of_order_is_decided_in_this_method": false}, "notes_on_the_results": {"notes": ["At Y, Ni, Se1 and Se2, a coarser mesh of k-points may change the gradient by up to a quarter, or by 0.04 × 10²¹ V/m² where it is small.", "The gradients are those of the magnetic state, whose order, uneven filling of the orbitals or slight distortion can give a site a gradient or an asymmetry that the structure's symmetry forbids. Where it makes a site's atoms differ, the largest is given. Vzz runs from −1.53 to +1.39 at Y and from +6.9 to +10.4 at Se2. An NQR line leaves out the hyperfine field of that order, which would split it.", "Where the asymmetry is near 1, Vzz's sign and axis say little.", "The remaining notes are on the crystal's structure and ground state.", "The magnetic order is undecided, since the lowest states are too close to rank with confidence.", "In its magnetic order, a distortion strains the crystal by up to 0.9% and shifts atoms by up to 0.07 Å, which is averaged out in the structure that is given."]}, "run_times": {"this_property": ["Our DFT code, r²SCAN+rVV10 single point with electric field gradients, 2 runs (24 atoms, spin-polarised): 3.2 min (375 k-points) and 3.4 min (160 k-points) on 16 vCPUs."]}}